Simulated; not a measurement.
{"formula": "Ba3ZnO4", "space_group": "R-3c", "property": "band gap under pressure", "method": {"name": "r²SCAN, from cells of slightly less and more volume with the shape and atoms relaxed, at 0 K", "program": "dft", "known_error": "In our tests of r²SCAN on nine mostly stiff crystals without moments, the gap's dE/d ln V was on average 1.0 eV from the measured one and its dE/dP 7 meV per GPa, though a soft crystal's error per GPa can be many times that."}, "notes": ["The remaining notes are on the crystal's structure and ground state.", "The gap in r²SCAN is typically 20 to 30% too narrow, by our tests."], "caution": "Some of these results are doubtful; see the notes after them.", "values": {"gap_slope_with_pressure_meV_per_GPa": -5.8, "gap_slope_with_log_volume_eV": 0.44, "least_direct_gap_slope_with_log_volume_eV": -1.96, "hydrostatic_bulk_modulus_GPa": 76.4}, "structure": {"cell": {"a": 7.904, "c": 16.534}, "sites": [["Ba", "18e", 0.4118, 0, 0.25], ["Zn", "6a", 0, 0, 0.25], ["O", "6b", 0, 0, 0], ["O", "18e", 0.7624, 0, 0.25]], "relaxed_in": "r²SCAN", "starting_structure": "a calculated one, made by putting other elements into a structure from the Materials Project or the Crystallography Open Database and relaxing it with the learned potential PET-OMat"}, "ground_state": {"method": "r²SCAN", "program": "dft", "energy_above_hull_meV_per_atom": 27, "band_gap_eV": 2.52, "magnetic_order": "none"}, "notes_on_the_results": {"notes": ["With 2% less and more volume (steps of 0.02 in ln V), and the shape and atoms relaxed, the pressure changes by +1.60 and −1.45 GPa, which is a bulk modulus of 76.4 GPa. Each 1% of volume changes a by 0.26% and c by 0.47%.", "The r²SCAN gap changes by −10 meV when squeezed and by +8 meV when stretched, so dE/d ln V is 0.44 eV and dE/dP is −5.8 meV per GPa.", "The least direct gap changes by +37 meV when squeezed and by −42 meV when stretched, so its dE/d ln V is −1.96 eV and its dE/dP is 25.7 meV per GPa.", "A slope of under 1 eV in the volume is within the method's error, so even its sign is unsure."]}, "run_times": {"this_property": ["r²SCAN relaxation in a fixed cell, 5 runs (16 atoms, 175 k-points): from 7 s (1 step) to 14 s (3 steps) on 16 vCPUs (AMD EPYC), summing to 51 s.", "r²SCAN single point with band energies, 3 runs (16 atoms, 50 k-points): from 13 s to 14 s (both of those: bands at 15 k-points) on 4 vCPUs (AMD EPYC), summing to 40 s.", "Together these used 16 vCPU-minutes."]}}